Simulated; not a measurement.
{"formula": "Ta4Cr2Al3C3", "space_group": "C2/c", "property": "orbital make-up of the electronic states", "method": {"name": "r²SCAN, with Löwdin's projections of the states", "program": "our DFT code", "known_error": "In our tests on 61 crystals, our DFT code and VASP agreed within 0.05 eV on a centre and 1 point on a share nine times in ten, but another choice of orbitals often changes a share by 10 to 60% of itself, and typically moves a centre by 0.1 eV, or by 0.3 for an early metal's d and 0.7 for a metal's p."}, "notes": ["Our DFT code projects the states on free atoms' orbitals, made orthogonal by Löwdin's method, and our own script averages over energy, so counts and shares are approximate.", "A shell's centre is the mean energy of the middle 80% of its filled states, over all its element's atoms, and its marks are the means around their 10% and 90% points. Its count includes its share of the bonds, so a formally empty shell has one too.", "Energies are from the Fermi level, and states are counted down to −17 eV. A shell may have gaps between its marks, so its centre is a mean and needn't be a level. Weight in a distant band can pull a mark far out, and the centre too.", "Densities of states are of both spins, and are converged to about 5%, except beside narrow peaks and in dips. Those at the Fermi level are averaged over about 0.1 eV, so beside a steep edge they take in its tail.", "The rest of the states lies in shells that aren't named, such as most elements' outer s, or in no orbital, as between the atoms. Most metals' empty p shells aren't projected on, so their neighbours' counts and shares take in part of that weight.", "These states are calculated without spin–orbit coupling, which would split Ta 5d.", "The remaining notes are on the crystal's structure and ground state.", "r²SCAN puts the magnetic metals Cr, Fe and Co too low in energy beside many of their compounds, so one that has been made can seem unstable, most of all where that element is among its competing phases.", "r²SCAN can give a metal moments that are too large, or that the real one lacks, and can choose the wrong order."], "values": {"filled_shells": {"Ta 5d": {"electrons_per_atom": 3.9, "centre_eV": -3.53, "lower_mark_eV": null, "upper_mark_eV": -0.8}, "Cr 3d": {"electrons_per_atom": 5.0, "centre_eV": -2.39, "lower_mark_eV": -5.6, "upper_mark_eV": -0.5}, "Al 3p": {"electrons_per_atom": 2.2, "centre_eV": -3.49, "lower_mark_eV": -7.4, "upper_mark_eV": -1.4}, "C 2p": {"electrons_per_atom": 3.3, "centre_eV": -4.9, "lower_mark_eV": -6.8, "upper_mark_eV": -2.8}}, "states_at_the_fermi_level_per_eV_per_atom": 0.31, "mean_states_per_eV_per_atom_in_ranges_from_the_fermi_level": {"−1.5 to 0 eV": 0.43, "−0.3 to 0 eV": 0.33, "0 to 0.3 eV": 0.33, "0 to 1.5 eV": 0.46}, "shares_at_the_fermi_level_percent": {"Ta 5d": 42, "Cr 3d": 39, "Al 3p": 8, "C 2p": 6, "the rest": 5}, "states_at_the_fermi_level_per_eV_per_atom_of_its_element": {"Ta 5d": 0.39, "Cr 3d": 0.73, "Al 3p": 0.11, "C 2p": 0.072}}, "structure": {"cell": {"a": 9.114, "b": 5.254, "c": 13.876, "beta": 102.69}, "sites": [["Ta", "8f", 0.1132, 0.085, 0.0902], ["Ta", "8f", 0.2216, 0.0808, 0.4098], ["Cr", "8f", 0.0522, 0.4205, 0.9128], ["Al", "4e", 0, 0.8927, 0.25], ["Al", "8f", 0.155, 0.4264, 0.2501], ["C", "4c", 0.25, 0.25, 0], ["C", "8f", 0.0822, 0.254, 0.4997]], "relaxed_in": "r²SCAN", "starting_structure": "a calculated one from the Open Quantum Materials Database"}, "ground_state": {"method": "r²SCAN", "program": "our DFT code", "energy_above_hull_meV_per_atom": 111, "magnetic_order": "antiferromagnetic"}, "notes_on_the_results": {"notes": ["Part of Ta 5d lies far down, among the s bands, which pull its lower mark down to −8.4 eV, so that isn't given as a value.", "Within 1.5 eV of the Fermi level the density of states, per eV and atom and averaged over about 0.1 eV, is highest (0.67) at the upper end of that range. Within 1.5 eV of the Fermi level it is lowest (0.28) at +0.10 eV."]}, "run_times": {"this_property": ["Our DFT code, r²SCAN single point with density of states (48 atoms, 84 k-points, 520-point k-mesh for the density of states, spin-polarised): 12 min on 16 vCPUs (Intel Xeon)."]}}